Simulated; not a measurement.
{"formula": "SnSbTe4", "space_group": "C2/m", "property": "Bader charges", "method": {"name": "r²SCAN+rVV10, with Bader's analysis of the density", "program": "our DFT code", "known_error": "In our tests on over 100 crystals, our DFT code's and VASP's mean charges of an element differed by 0.01 e in the median, and by about 0.3 e at most, in perchlorates, where our DFT code's match a calculation with all the electrons."}, "notes": ["Sites are numbered by element in the order of the structure's list, and are given only where an element's atoms differ by 0.05 e or more.", "A Bader charge is not an oxidation state: in a salt it's usually smaller, and in an alloy it also counts how the atoms share the space.", "Our own script averages the atoms' charges, and gives any maximum of the density on a bond between two like atoms of a non-metal or metalloid to those atoms.", "Electrons between the atoms, as in an electride, count as an atom's unless the density has a maximum there.", "The values leave out spin–orbit coupling."], "values": {"mean_charges_e": {"Sn": 0.72, "Sb": 0.51, "Te": -0.31}, "charges_of_unlike_sites_e": {"Te1": -0.28, "Te2": -0.34}, "mean_basin_volumes_Å3": {"Sn": 23.0, "Sb": 25.3, "Te": 34.7}}, "structure": {"cell": {"a": 13.318, "b": 4.318, "c": 7.209, "beta": 115.37}, "sites": [["Sn", "2a", 0, 0, 0], ["Sb", "2d", 0, 0.5, 0.5], ["Te", "4i", 0.1518, 0, 0.4685], ["Te", "4i", 0.3539, 0, 0.038]], "relaxed_in": "r²SCAN+rVV10", "starting_structure": "a calculated one from the Alexandria database"}, "ground_state": {"method": "r²SCAN+rVV10", "program": "our DFT code", "energy_above_hull_meV_per_atom": 59, "magnetic_order": "none"}, "run_times": {"this_property": ["Our DFT code, r²SCAN+rVV10 single point with Bader charges (6 atoms, 480 k-points): 11 s on 16 vCPUs (AMD EPYC)."]}}